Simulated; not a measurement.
{"formula": "Yb2Cr2C3", "space_group": "C2/m", "property": "plasma frequency and Fermi velocity", "method": {"name": "r²SCAN", "program": "The DFT code and BoltzTraP2 26.3.1", "known_error": "In our tests on 28 metals, its plasma frequencies missed the measured ones by 13% in the median and were mostly too high, most of all in the magnets Fe and FeSn, at 1.7 and 2.6 times the measured."}, "notes": ["BoltzTraP2 interpolated the bands from 853 irreducible k-points. The sums over the Fermi surface are at 300 K, without spin–orbit coupling. The plasma frequency is Drude's, unscreened. All electrons are taken to have one mean free path λ, which isn't calculated. Correlations that make electrons heavier are left out.", "These are the figures of the magnetic order that is given, and can change much with that order.", "The remaining notes are on the crystal's structure and ground state.", "r²SCAN binds trivalent Yb too weakly, by about 0.6 eV for each Yb atom beyond its usual error, and divalent YbCl₂ by 0.4, in our tests against measurement. It also puts Yb's filled 4f levels too high, which narrows the gap of a compound of divalent Yb or closes it.", "r²SCAN can give a metal moments that are too large, or that the real one lacks, and can choose the wrong order."], "caution": "The crystal's structure or ground state is in some doubt; see the notes after the results.", "structure": {"cell": {"a": 10.198, "b": 3.473, "c": 5.482, "beta": 106.07}, "sites": [["Yb", "4i", 0.3975, 0, 0.6854], ["Cr", "4i", 0.1579, 0, 0.8957], ["C", "2a", 0, 0, 0], ["C", "4i", 0.3016, 0, 0.2229]], "relaxed_in": "r²SCAN", "starting_structure": "a calculated one from the Materials Project"}, "values": {"plasma_frequency_eV": 1.85, "rms_fermi_velocity_1e5_m_per_s": 1.89, "resistivity_times_mean_free_path_1e-16_ohm_m2": 29.3, "lowest_plasma_frequency_eV": 0.99, "highest_plasma_frequency_eV": 2.82, "resistivity_times_mean_free_path_along_best_axis_1e-16_ohm_m2": 13.3, "resistivity_times_mean_free_path_along_worst_axis_1e-16_ohm_m2": 82.7}, "ground_state": {"method": "r²SCAN", "program": "dft", "energy_above_hull_meV_per_atom": 0, "magnetic_order": "antiferromagnetic", "kind_of_order_is_decided_in_this_method": false}, "notes_on_the_results": {"notes": ["The plasma frequency is 2.82 eV along b, 1.15 along [10−1] and 0.99 at 25° from the normal to the ab plane, with a root mean square of 1.85. On their own k-mesh, these sums have 0.49 states per eV and atom at the Fermi level.", "The resistivity times λ is 13.3 × 10⁻¹⁶ Ω m² along b, 66.3 along [10−1] and 82.7 at 24° from the normal to the ab plane, with a harmonic mean of 29.3.", "The remaining notes are on the crystal's structure and ground state.", "The magnetic order is undecided, since the lowest states are too close to rank with confidence.", "Spin–orbit coupling takes the ground state's density of states at the Fermi level from 0.51 to 0.94 per eV per atom. So large a change may come from a sharp peak, and is then unreliable."]}, "run_times": {"this_property": ["r²SCAN single point with band energies, 7 runs (14 atoms, 512 k-points, spin-polarised): from 83 s (bands at 285 k-points) to 2.0 min (bands at 320 k-points) on 16 vCPUs (AMD EPYC), summing to 12 min.", "BoltzTraP2, band interpolation and Boltzmann transport, 3 runs (14 atoms, 60 bands): from 19 s (124 irreducible k-points) to 24 s (853 irreducible k-points) on 4 vCPUs (AMD EPYC), summing to 64 s.", "Together these used 3.3 vCPU-hours."]}}